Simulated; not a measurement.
{"material": "amorphous SiO₂/largely crystalline HfO₂ with an oxide layer of 75% In and 25% Ta", "family": "dipole layers between amorphous silica and largely crystalline hafnia", "design": {"dopant": "Ta", "codopant": "In", "share": 75}, "added_cations_1e14_per_cm2": {"In": 5.44, "Ta": 1.81}, "method": "Learned potentials made this structure. NEP89 quenched the two films, and PET-MAD relaxed them, and then, with every mass set to 25 u, melted the middle of the stack at 5000 K, held it at 3200 K for 4.5 ps, cooled it to 1400 K in 9 ps and then to 100 K, and relaxed it. r²SCAN at 500 eV (PAW, Γ point, dipole correction) then relaxed it for up to 12 steps, towards 0.12 eV/Å. Atoms tagged 0 stayed where the potentials put them, and those tagged 2 moved as one body. The undoped stacks' and crystalline oxides' values were calculated beforehand in the DFT code, with the same PAW files. A threshold shift is the vacuum step of a blank, which is the same stack with a layer of HfO₂, less this stack's.", "check_against_measurements": "This method missed its check: for six elements, differences between mean shifts were 0.32 V off, where 0.25 was allowed and predicting no change gives 0.44. That supports a large change's direction, and not its size. The other quantities are unchecked. No measured shift was compared for In.", "limits": "There is no silicon channel, gate metal or fixed charge, and the layer was put at the interface by hand. The potentials have no explicit long-range electrostatics. PET-MAD's energies favour large dipoles more than r²SCAN's do, so it probably exaggerates differences between layers. The slab's free faces can set its gap. The melt's height is fixed by an assumed volume for each oxide, which the added thickness mostly repeats.", "note": "This is one small glass. Its step scatters from glass to glass by 0.6 to 1.2 V, depending on the layer, so only the mean of many is a prediction. A state's shares are as the DFT code divides it among the atoms, and another division would give other shares.", "zero_of_the_shifts": "The blank only adds HfO₂ to HfO₂, which should shift nothing, yet its vacuum step lies 0.26 ± 0.05 V from that of the stack with no layer, for an unknown cause. So the zero of these shifts is unsure by about that much, and those from the blank were mostly more negative than the measured ones. This layer's mean shift is negative from the blank and positive from the stack with no layer, so the calculation doesn't show which way it moves a threshold.", "threshold_shift_of_all_cells_V": {"mean": -0.159, "standard_error": 0.066, "cells": 127, "mean_from_the_stack_with_no_layer": 0.106}, "r2SCAN": {"vacuum_step_hafnia_less_silica_eV": -1.203, "slab_gap_eV": 3.145, "highest_filled_state_shares": {"Si": 0.0, "O": 0.95, "Hf": 0.04, "In": 0.0, "Ta": 0.0}, "lowest_empty_state_shares": {"Si": 0.02, "O": 0.55, "Hf": 0.04, "In": 0.36, "Ta": 0.02}, "threshold_shift_V": -0.271, "largest_force_left_eV_per_angstrom": 0.113, "dopants": {"In": {"effective_coordination_number": 4.63, "oxygen_bond_angstrom": 2.108, "share_of_its_oxygens_on_Si": 0.33, "share_of_its_oxygens_on_Hf": 0.71}, "Ta": {"effective_coordination_number": 4.41, "oxygen_bond_angstrom": 1.879, "share_of_its_oxygens_on_Si": 0.0, "share_of_its_oxygens_on_Hf": 0.89}}, "Si_O_Si_bridges": 44, "oxygens_on_one_Si": 8, "O_O_bonds": 0}, "structure_from_the_learned_potentials": {"cell_angstrom": [10.5, 10.5, 29.0], "elements": "Si Si O O O O O Si O O Si O O O Si O O O Si O O Si Si O O O O Si O O O O Si O Si O Si O Si O O O O O Si O Si Si Si O O Si Si O O O O O O Si O O O O O Si O Si Si O Si O O O O Hf O Hf Hf Hf O O O O O O Hf Hf Hf O O O Hf Hf Hf O O O O O Hf O O O O Hf Hf O O Hf O Hf O O O Hf Hf O O O Hf Hf O O Hf O Hf Hf O Hf O Hf O O O O O O O O O O O O O O O O In O O In O In O In Ta In O O In O O Ta O O", "tags": "0001110101000000110010010001101100011110110111111000000001011011000101102221221221121121121221121121222211112222121212121211112221221111111122221111111111111111111111", "positions_angstrom": [[7.484, 8.54, 6.052], [7.099, 0.85, 6.04], [1.597, 6.34, 5.709], [4.038, 8.244, 12.712], [5.186, 4.367, 11.715], [8.312, 10.405, 11.337], [4.735, 9.194, 8.718], [1.388, 5.864, 11.759], [6.748, 2.186, 5.174], [0.175, 0.775, 10.82], [2.865, 2.581, 6.177], [6.34, 3.605, 7.284], [8.898, 7.745, 6.098], [1.711, 3.65, 5.74], [1.023, 4.974, 6.351], [5.766, 0.5, 6.94], [2.558, 4.788, 11.968], [7.78, 4.61, 11.997], [5.43, 6.338, 5.815], [4.28, 2.982, 5.536], [5.812, 0.1, 12.137], [6.027, 9.98, 8.19], [9.657, 0.68, 7.87], [9.691, 3.32, 10.944], [5.428, 6.012, 7.43], [2.886, 7.628, 7.666], [1.308, 4.886, 7.953], [3.716, 3.963, 11.148], [1.162, 6.286, 10.22], [9.919, 5.189, 6.159], [6.554, 0.271, 9.492], [3.155, 3.129, 16.34], [6.574, 5.019, 8.067], [10.076, 2.051, 8.665], [5.82, 3.424, 5.743], [1.51, 3.01, 9.894], [6.847, 0.648, 11.049], [3.631, 2.38, 11.314], [2.315, 3.82, 15.023], [6.456, 7.503, 5.386], [2.002, 9.927, 12.306], [9.135, 5.972, 10.269], [7.07, 8.876, 7.6], [8.108, 4.316, 18.992], [6.613, 3.904, 11.09], [6.623, 4.609, 9.618], [9.268, 4.818, 11.416], [2.702, 8.603, 11.786], [9.639, 10.003, 10.5], [3.097, 2.569, 7.776], [2.08, 8.963, 5.58], [1.762, 10.338, 6.41], [2.645, 7.499, 6.062], [8.332, 1.097, 7.06], [2.472, 10.2, 7.854], [7.482, 9.965, 5.24], [10.321, 6.966, 8.11], [2.751, 8.62, 10.155], [4.007, 6.961, 5.372], [10.281, 7.003, 9.738], [1.858, 7.28, 12.422], [2.395, 1.121, 5.656], [9.351, 10.024, 8.911], [3.544, 4.434, 9.579], [0.201, 0.15, 6.74], [9.241, 6.435, 6.988], [7.943, 5.784, 7.68], [0.109, 2.273, 10.147], [3.154, 8.936, 8.588], [10.148, 8.435, 10.584], [2.341, 3.761, 8.712], [5.884, 4.93, 5.088], [5.702, 4.329, 21.896], [5.705, 7.829, 21.889], [8.23, 0.836, 22.09], [6.093, 8.006, 19.711], [8.227, 7.834, 22.087], [4.446, 0.829, 23.473], [9.982, 4.311, 19.84], [9.696, 4.331, 23.485], [2.976, 7.826, 22.08], [1.734, 9.461, 20.278], [0.905, 4.43, 15.395], [0.455, 0.842, 21.892], [4.387, 2.423, 19.274], [1.228, 7.421, 18.082], [4.447, 4.327, 23.479], [7.806, 4.216, 17.008], [8.438, 0.668, 18.977], [5.736, 2.581, 23.853], [6.526, 6.085, 20.218], [0.451, 4.329, 21.902], [9.696, 7.832, 23.474], [7.193, 1.233, 16.06], [5.081, 9.151, 17.093], [3.296, 2.575, 23.908], [9.652, 2.091, 19.631], [0.915, 4.5, 18.436], [0.487, 9.584, 23.836], [3.816, 4.832, 19.338], [1.864, 9.58, 22.369], [0.454, 7.828, 21.892], [2.98, 0.832, 22.083], [3.297, 9.577, 23.894], [3.882, 0.148, 17.022], [5.938, 4.174, 19.682], [2.59, 3.19, 18.576], [4.745, 9.529, 19.32], [8.546, 6.087, 23.907], [9.699, 0.833, 23.477], [5.706, 0.839, 21.894], [1.86, 2.579, 22.382], [9.006, 8.356, 15.007], [5.735, 9.58, 23.841], [2.056, 2.45, 14.199], [7.112, 6.082, 22.378], [0.679, 6.028, 16.579], [8.227, 4.332, 22.099], [8.929, 10.338, 17.086], [3.297, 6.082, 23.905], [2.555, 1.048, 15.95], [7.114, 9.584, 22.377], [3.808, 0.528, 14.378], [4.484, 7.381, 18.417], [5.415, 0.837, 19.774], [0.998, 10.405, 15.411], [4.444, 7.826, 23.468], [1.859, 6.076, 22.381], [8.548, 9.583, 23.905], [0.296, 7.936, 19.823], [0.486, 6.084, 23.853], [7.112, 2.583, 22.384], [6.87, 8.186, 17.84], [3.446, 4.928, 14.484], [1.693, 1.51, 17.828], [1.76, 2.633, 20.278], [1.184, 7.276, 15.214], [2.801, 5.691, 16.951], [5.888, 4.364, 17.721], [9.156, 5.789, 16.765], [8.548, 2.582, 23.912], [5.735, 6.081, 23.845], [0.488, 2.579, 23.856], [2.976, 4.328, 22.096], [6.347, 9.882, 15.574], [10.481, 5.334, 12.392], [8.621, 0.806, 14.607], [6.506, 0.666, 18.01], [2.854, 1.209, 12.68], [9.698, 6.264, 19.958], [1.89, 6.448, 20.304], [7.742, 7.295, 16.182], [8.444, 2.329, 17.185], [5.206, 9.609, 13.826], [7.123, 9.777, 20.237], [5.004, 4.52, 15.822], [2.935, 6.39, 18.692], [3.009, 7.128, 14.413], [4.485, 8.087, 15.482], [6.878, 2.299, 11.072], [0.878, 0.751, 19.692], [6.408, 2.941, 15.577], [6.866, 2.366, 20.226], [9.668, 10.036, 15.434], [6.767, 5.612, 15.614], [9.746, 9.702, 19.44]]}, "structure_after_r2SCAN": {"cell_angstrom": [10.5, 10.5, 29.0], "elements": "Si Si O O O O O Si O O Si O O O Si O O O Si O O Si Si O O O O Si O O O O Si O Si O Si O Si O O O O O Si O Si Si Si O O Si Si O O O O O O Si O O O O O Si O Si Si O Si O O O O Hf O Hf Hf Hf O O O O O O Hf Hf Hf O O O Hf Hf Hf O O O O O Hf O O O O Hf Hf O O Hf O Hf O O O Hf Hf O O O Hf Hf O O Hf O Hf Hf O Hf O Hf O O O O O O O O O O O O O O O O In O O In O In O In Ta In O O In O O Ta O O", "tags": "0001110101000000110010010001101100011110110111111000000001011011000101102221221221121121121221121121222211112222121212121211112221221111111122221111111111111111111111", "positions_angstrom": [[7.484, 8.54, 6.052], [7.099, 0.85, 6.04], [1.597, 6.34, 5.709], [4.297, 8.197, 12.585], [5.253, 4.454, 11.698], [8.279, 10.396, 11.311], [4.735, 9.194, 8.718], [1.473, 5.953, 11.783], [6.748, 2.186, 5.174], [0.17, 0.732, 10.802], [2.865, 2.581, 6.177], [6.34, 3.605, 7.284], [8.898, 7.745, 6.098], [1.711, 3.65, 5.74], [1.023, 4.974, 6.351], [5.766, 0.5, 6.94], [2.662, 4.874, 11.982], [7.855, 4.623, 12.008], [5.43, 6.338, 5.815], [4.28, 2.982, 5.536], [5.768, 0.193, 12.058], [6.027, 9.98, 8.19], [9.657, 0.68, 7.87], [9.763, 3.298, 10.987], [5.428, 6.012, 7.43], [2.886, 7.628, 7.666], [1.308, 4.886, 7.953], [3.785, 4.045, 11.106], [1.209, 6.325, 10.234], [9.919, 5.189, 6.159], [6.56, 0.323, 9.452], [3.897, 3.058, 16.19], [6.574, 5.019, 8.067], [10.076, 2.051, 8.665], [5.82, 3.424, 5.743], [1.54, 2.994, 9.886], [6.869, 0.709, 10.988], [3.761, 2.458, 11.155], [2.973, 3.758, 14.934], [6.456, 7.503, 5.386], [2.389, 10.039, 12.307], [9.197, 5.925, 10.262], [7.07, 8.876, 7.6], [8.774, 4.454, 18.892], [6.674, 3.957, 11.091], [6.664, 4.627, 9.613], [9.361, 4.806, 11.437], [2.88, 8.631, 11.778], [9.624, 9.987, 10.483], [3.097, 2.569, 7.776], [2.08, 8.963, 5.58], [1.762, 10.338, 6.41], [2.645, 7.499, 6.062], [8.332, 1.097, 7.06], [2.472, 10.2, 7.854], [7.482, 9.965, 5.24], [10.321, 6.966, 8.11], [2.77, 8.619, 10.145], [4.007, 6.961, 5.372], [10.311, 6.99, 9.741], [1.98, 7.368, 12.421], [2.395, 1.121, 5.656], [9.334, 10.015, 8.898], [3.539, 4.512, 9.545], [0.201, 0.15, 6.74], [9.241, 6.435, 6.988], [7.943, 5.784, 7.68], [0.149, 2.245, 10.153], [3.154, 8.936, 8.588], [10.121, 8.422, 10.581], [2.35, 3.768, 8.713], [5.884, 4.93, 5.088], [6.427, 4.51, 21.811], [6.429, 8.01, 21.804], [8.955, 1.016, 22.005], [6.889, 8.18, 19.608], [8.952, 8.015, 22.002], [5.17, 1.01, 23.388], [10.607, 4.421, 19.818], [10.42, 4.512, 23.4], [3.7, 8.007, 21.995], [2.436, 9.631, 20.191], [1.592, 4.353, 15.438], [1.18, 1.023, 21.807], [4.95, 2.432, 19.062], [2.017, 7.424, 18.004], [5.172, 4.508, 23.394], [8.458, 4.262, 16.921], [9.129, 0.73, 18.782], [6.46, 2.762, 23.768], [7.296, 6.261, 20.146], [1.176, 4.51, 21.817], [10.421, 8.013, 23.389], [7.821, 1.279, 15.904], [5.733, 9.212, 17.011], [4.021, 2.756, 23.823], [10.27, 2.16, 19.548], [1.397, 4.522, 18.356], [1.212, 9.765, 23.751], [4.592, 4.977, 19.429], [2.589, 9.761, 22.284], [1.178, 8.009, 21.806], [3.704, 1.013, 21.998], [4.022, 9.758, 23.809], [4.196, -0.162, 17.0], [6.652, 4.389, 19.617], [3.261, 3.377, 18.41], [5.503, 9.624, 19.269], [9.271, 6.268, 23.822], [10.424, 1.014, 23.392], [6.431, 1.02, 21.809], [2.585, 2.76, 22.297], [9.582, 8.376, 14.772], [6.46, 9.761, 23.756], [2.678, 2.434, 14.083], [7.837, 6.263, 22.293], [1.324, 5.929, 16.63], [8.952, 4.513, 22.014], [9.48, 10.356, 16.864], [4.022, 6.263, 23.82], [3.103, 1.01, 15.929], [7.839, 9.765, 22.292], [4.366, 0.477, 14.401], [5.251, 7.466, 18.272], [6.091, 1.0, 19.671], [1.542, 10.438, 15.332], [5.169, 8.008, 23.383], [2.584, 6.257, 22.296], [9.273, 9.764, 23.82], [1.056, 8.076, 19.714], [1.211, 6.265, 23.768], [7.836, 2.764, 22.299], [7.612, 8.284, 17.722], [4.062, 4.931, 14.435], [2.307, 1.704, 17.73], [2.442, 2.836, 20.174], [1.895, 7.165, 15.268], [3.461, 5.378, 17.166], [6.541, 4.398, 17.64], [9.805, 5.84, 16.66], [9.273, 2.763, 23.827], [6.46, 6.262, 23.76], [1.212, 2.76, 23.771], [3.701, 4.509, 22.011], [6.874, 9.985, 15.433], [10.565, 5.381, 12.398], [9.198, 0.867, 14.418], [7.096, 0.72, 17.85], [3.586, 1.156, 12.621], [10.446, 6.406, 19.879], [2.651, 6.599, 20.24], [8.399, 7.33, 16.042], [9.058, 2.355, 17.103], [5.632, 9.491, 13.777], [7.893, 9.959, 20.116], [5.658, 4.519, 15.74], [3.714, 6.495, 18.675], [3.608, 7.061, 14.289], [5.176, 8.025, 15.33], [6.926, 2.345, 11.063], [1.569, 0.937, 19.611], [7.068, 2.993, 15.438], [7.472, 2.55, 20.128], [10.23, 10.061, 15.215], [7.407, 5.641, 15.542], [10.498, 9.807, 19.208]]}, "run_times": ["melt and quench of 2 cells with the learned potential PET-MAD, 64 runs (166 atoms): 2,047 to 6,101 s each on 4 vCPUs (AMD EPYC, Intel Xeon).", "r²SCAN relaxation, 128 runs (166 atoms): 127 to 1,337 s each on 16 vCPUs (AMD EPYC, Intel Xeon).", "HSE06 single point, 4 runs (166 atoms): 655 to 1,292 s each on 16 vCPUs (AMD EPYC, Intel Xeon)."]}